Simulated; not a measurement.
{"formula": "C32H20N4", "space_group": "P-1", "property": "relaxed structure and formation energy", "method": {"name": "r²SCAN+rVV10", "program": "dft", "known_error": "On molecular and organic crystals with hydrogen in our tests, none with a Hubbard U, it put 14 formation energies 0.1 eV per atom below their measured enthalpies, and made volumes 5% too small, on average. Its competing phases and elements may have used any of our builds. Put on one zero, their energies agreed within 0.13 meV per atom in nine of ten, but about one magnetic run in fifty ended in another state."}, "notes": ["The hull is built from a list of measured and predicted phases of these elements, in the same method. Most of those were relaxed by a learned potential and then loosely by DFT, which in a few left the potential's cell as it was.", "The formation energy leaves out zero-point energy, which matters with so much hydrogen.", "The cohesive energy is relative to free atoms, and not to free molecules.", "An organic compound can lie far above the hull and still keep, since its bonds change only over high barriers.", "The groups are judged by their atoms' distances, and leave out bonds to metals.", "A label such as C1 counts that element's sites, in the structure's order.", "The formation energy is relative to graphite, H₂ molecules and N₂ molecules.", "Our list of phases has no other structure of this formula, so none was compared."], "caution": "Some of these results are doubtful; see the notes after them.", "structure": {"cell": {"a": 5.939, "b": 9.423, "c": 10.474, "alpha": 96.14, "beta": 99.18, "gamma": 101.2}, "sites": [["C", "2i", 0.0259, 0.3039, 0.1325], ["C", "2i", 0.0582, 0.0733, 0.0085], ["C", "2i", 0.0787, 0.4626, 0.8419], ["C", "2i", 0.1521, 0.603, 0.213], ["C", "2i", 0.1424, 0.6119, 0.8833], ["C", "2i", 0.2128, 0.9489, 0.8642], ["C", "2i", 0.2279, 0.0888, 0.9292], ["C", "2i", 0.2411, 0.8, 0.6566], ["C", "2i", 0.2578, 0.3688, 0.1853], ["C", "2i", 0.2848, 0.1768, 0.536], ["C", "2i", 0.3207, 0.5189, 0.2253], ["C", "2i", 0.3106, 0.0334, 0.3315], ["C", "2i", 0.3387, 0.9114, 0.7624], ["C", "2i", 0.3645, 0.7709, 0.5593], ["C", "2i", 0.4098, 0.1467, 0.4352], ["C", "2i", 0.4357, 0.006, 0.2347], ["H", "2i", 0.0651, 0.7374, 0.6486], ["H", "2i", 0.1369, 0.9686, 0.3278], ["H", "2i", 0.1989, 0.7194, 0.2469], ["H", "2i", 0.2085, 0.3963, 0.8523], ["H", "2i", 0.2853, 0.6859, 0.4778], ["H", "2i", 0.3212, 0.6642, 0.9271], ["H", "2i", 0.3407, 0.1864, 0.9121], ["H", "2i", 0.3852, 0.3009, 0.1988], ["H", "2i", 0.3574, 0.9207, 0.1532], ["H", "2i", 0.5003, 0.5695, 0.2691], ["N", "2i", 0.0376, 0.8498, 0.9034], ["N", "2i", 0.1849, 0.2036, 0.6188]], "relaxed_in": "r²SCAN+rVV10", "before_relaxation": {"source": "a measured one from the Crystallography Open Database", "space_group": "P-1", "cell": {"a": 6.024, "b": 9.52, "c": 10.687, "alpha": 97.21, "beta": 98.46, "gamma": 102.01}, "sites": [["C", "2i", 0.0224, 0.3038, 0.1333], ["C", "2i", 0.056, 0.0721, 0.0083], ["C", "2i", 0.0822, 0.4669, 0.8428], ["C", "2i", 0.144, 0.6011, 0.211], ["C", "2i", 0.1443, 0.6157, 0.8833], ["C", "2i", 0.2115, 0.9512, 0.8649], ["C", "2i", 0.2236, 0.0898, 0.929], ["C", "2i", 0.2401, 0.8056, 0.6573], ["C", "2i", 0.2487, 0.3708, 0.1856], ["C", "2i", 0.2864, 0.1717, 0.5324], ["C", "2i", 0.3088, 0.5213, 0.2241], ["C", "2i", 0.3117, 0.0331, 0.3257], ["C", "2i", 0.339, 0.9137, 0.7642], ["C", "2i", 0.3625, 0.7773, 0.561], ["C", "2i", 0.4127, 0.1423, 0.4308], ["C", "2i", 0.4352, 0.007, 0.23], ["H", "2i", 0.0898, 0.7521, 0.651], ["H", "2i", 0.1624, 0.9786, 0.3205], ["H", "2i", 0.1844, 0.7012, 0.2383], ["H", "2i", 0.1931, 0.4122, 0.8518], ["H", "2i", 0.2952, 0.7049, 0.491], ["H", "2i", 0.2956, 0.6613, 0.9211], ["H", "2i", 0.322, 0.1762, 0.9212], ["H", "2i", 0.3598, 0.3164, 0.195], ["H", "2i", 0.367, 0.9349, 0.1599], ["H", "2i", 0.4611, 0.5677, 0.2587], ["N", "2i", 0.0395, 0.8511, 0.9033], ["N", "2i", 0.1882, 0.1973, 0.6131]]}}, "values": {"formation_energy_eV_per_atom": 0.082, "energy_above_hull_meV_per_atom": 232, "cohesive_energy_eV_per_atom": 5.5, "band_gap_eV": 1.78, "gap_is_direct": false, "least_direct_gap_eV": 1.94, "density_g_per_cm3": 1.36, "volume_Å3_per_atom": 10.03, "magnetic_order": "none", "covalent_groups_of_non_metals_per_formula_unit": {"C32H20N4": 1}, "dimensions_of_bonding": 0, "is_polar": false, "nearest_neighbours_Å": {"C–H": 1.08, "C–N": 1.16, "C–C": 1.38}, "neighbours": {"C1, C2 and C6": "2 C at 1.39 to 1.45 Å and 1 N at 1.37 to 1.42 Å", "C3, C4, C5, C7, C8, C9, C11, C12, C14 and C16": "1 H at 1.08 Å and 2 C at 1.38 to 1.41 Å (C–C–C 106 to 122°)", "C10": "1 N at 1.16 Å and 1 C at 1.42 Å (N–C–C 179°)", "C13 and C15": "3 C at 1.40 to 1.45 Å", "H1, H2, H3, H4, H5, H6, H7, H8, H9 and H10": "1 C at 1.08 Å", "N1": "3 C (1 at 1.37, 1 at 1.40 and 1 at 1.42 Å)", "N2": "1 C at 1.16 Å"}, "lowest_mixture_of_other_formulas": [{"formula": "C", "share_of_atoms": 0.536}, {"formula": "NH3", "space_group": "P2_13", "share_of_atoms": 0.286, "formation_energy_eV_per_atom": -0.365, "structure_is_from": "the Materials Project"}, {"formula": "CH4", "space_group": "I-43m", "share_of_atoms": 0.179, "formation_energy_eV_per_atom": -0.258, "structure_is_from": "the Materials Project"}], "energy_above_that_mixture_meV_per_atom": 232}, "measured": ["Measured at 102 K: a = 6.024 Å, b = 9.520 Å, c = 10.687 Å, α = 97.21°, β = 98.46° and γ = 102.01° (Peng et al., Materials Chemistry Frontiers, 2018; COD 1554205). The relaxed volume is 4.0% smaller. In the measured cell, the relaxed fractional coordinates put every atom but H within 0.09 Å of its measured place, and every H within 0.25 Å. A measured place of H is often rough, above all where it was found with X-rays, which hardly see H and put it too near the atom that it is bonded to."], "notes_on_the_results": {"notes": ["DFT reaches this structure both by itself and after a learned potential has taken the relaxation's first steps. No distortion of lower symmetry was looked for, except any that an order of spins or orbitals brings, so the crystal may be unstable against one.", "The strongest bonds, judged by their lengths, form separate C₃₂H₂₀N₄ groups, and the shortest contact between those is H–H at 2.30 Å. Between atoms other than H it is C–C at 3.20 Å.", "No moments survive from a start with parallel spins.", "The band gap is indirect, from the zone-boundary point k = (0, 0, 0.5) to the zone-boundary point k = (0.5, 0, 0). The least direct gap lies at the zone-boundary point k = (0, 0.5, −0.5). Here k is in the reciprocal axes of the conventional cell.", "In our tests on crystals of molecules, so narrow a gap in r²SCAN+rVV10 was typically 25 to 40% narrower than HSE06's, which may itself be too narrow."]}, "run_times": {"relaxation_and_ground_state": ["The learned potential PET-MAD, first guess at the structure, which DFT may not use (56 atoms): 53 s on 4 vCPUs (AMD EPYC).", "r²SCAN+rVV10 single point, 2 runs (56 atoms, 16 k-points, spin-polarised): 8 to 10 s each on 16 vCPUs (AMD EPYC).", "r²SCAN+rVV10 relaxation, 4 runs (56 atoms): from 10 s (16 k-points, 2 steps) to 32 s (16 k-points, 13 steps) on 16 vCPUs (AMD EPYC), summing to 77 s.", "r²SCAN+rVV10 single point with band energies, 2 runs (56 atoms, 16 k-points): 16 s (bands at 51 k-points) and 23 s (bands at 93 k-points) on 16 vCPUs (AMD EPYC).", "Together these used 39 vCPU-minutes."]}}